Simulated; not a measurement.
{"formula": "CuGaS2", "space_group": "I-42d", "property": "point defect", "of": {"defect": "interstitial H"}, "method": {"name": "r²SCAN supercell at one k-point, searched from several starting structures in PBEsol, corrected for its size, and set against HSE06's band edges", "program": "VASP 6.6.1, with our DFT code for the band edges and the permittivity, and pydefect 0.10.1 for the correction", "known_error": "Hydrogen's levels were 0.07 eV from measured ones on average in eight semiconductors; formation energies were 0.5 eV off for Schottky and Frenkel pairs, nearly all in halides, and a like calculation of neutral oxygen vacancies was 0.8 eV off."}, "notes": ["Charges from +1 to −1 were calculated, in a supercell of 48 atoms whose images lie 9.9 Å apart. There, at one mean-value k-point, away from Γ, VASP relaxed eleven defect structures with PBEsol, and then, with r²SCAN, the best at each charge that the defect held. A relaxation stops, often at its first step in the second functional, once it is predicted to gain under 4 meV more in the first or 8 meV in the second, and that gain is counted. One that runs out of steps may have up to 50 meV left. The size correction (after Kumagai and Oba) uses a static permittivity of 9.5 to 10.2 by axis.", "H₂ is taken as no richer than at 1000 K and 1 bar, and all else is at 0 K. Steam and hydrogen's other gaseous compounds are counted only as solids at 0 K, so in a crystal that hydrogen reduces easily the true formation energy is higher.", "Only its likeliest places were calculated, so a lower one may have been missed. Only the nearest neighbours are listed, so longer bonds may be left out.", "The remaining notes are on the crystal's structure and ground state.", "r²SCAN puts Cu's and Ag's filled d levels too high, so such a compound's gap is typically 0.6 to 1.1 eV too narrow, and can close."], "values": {"host_band_gap_eV": 2.15, "stable_charges": [1, -1], "further_charges_may_be_stable": true, "transition_levels": [{"charges": "+1/-1", "above_valence_band_eV": 1.27, "below_conduction_band_eV": 0.88}], "formation_energy_with_fermi_level_at_valence_band_top_eV": {"+1": 0.98, "0": 2.34, "-1": 3.52}, "formation_energy_with_fermi_level_in_mid_gap_eV": 2.05, "growth_for_these_energies": {"favours_the_defect": "most", "chemical_potentials_from_elements_at_0_K_eV": {"H": -0.71}, "in_equilibrium_with": ["H₂ gas at 1000 K and 1 bar"]}}, "structure": {"cell": {"a": 5.319, "c": 10.511}, "sites": [["Cu", "4a", 0, 0, 0], ["Ga", "4b", 0, 0, 0.5], ["S", "8d", 0.25, 0.25, 0.125]], "relaxed_in": "r²SCAN", "starting_structure": "a measured one from the Crystallography Open Database"}, "ground_state": {"method": "r²SCAN", "program": "our DFT code", "energy_above_hull_meV_per_atom": 0, "magnetic_order": "none"}, "notes_on_the_results": {"notes": ["Aligned by the mean electrostatic potential, HSE06's valence-band top lies 0.71 eV below r²SCAN's, and its conduction-band bottom 0.18 eV above r²SCAN's, whose gap is 1.25 eV with the supercell's settings. Unless it is said below, a deep level stays put while those edges move, so its depth changes by that edge's shift.", "The level (+1/−1) takes more than one electron at once, but there the charge 0 lies 0.09 eV higher, so near that a negative U isn't shown.", "At a charge of +1, it has 1 S at 1.39 Å. At a charge of −1, it has 2 Ga at 1.74 Å.", "At a charge of −1 the defect can capture a hole from the valence-band top, which frees 1.18 eV. Its luminescence isn't settled, since with the atoms held the charge of 0 didn't stay on the defect, so these numbers are only for information. The atoms then move, by 8.4 amu^½ Å in mass-weighted distance, and give 0.51 eV to phonons, so the emission peaks at 0.67 eV. Of that relaxation, 0.04 eV is the correction for the cell's size, mostly for the ions' polarisation beyond it. The motion and its forces are only those within the cell. By the forces that set off that motion, the phonons' mean energy is 23 meV, and so the Huang–Rhys factor is 22. That makes the band 0.25 eV wide at half its height in the cold, and 0.40 eV at 300 K. The two states' parabolas cross 0.22 eV up, which is the classical barrier to capture without light. Any error in HSE06's gap passes into these energies. This capture is at the level (0/−1), 1.18 eV above the valence-band top and 0.97 eV below the conduction-band bottom. That isn't among the levels above, since the state at a charge of 0 misses being stable by 0.09 eV where it comes nearest. In that state, with one unpaired electron and 67% of the atoms' spin on two Cu and one H, it has 2 Cu at 1.68 to 1.71 Å."]}, "run_times": {"this_property": ["Our DFT code, r²SCAN single point (8 atoms, 75 k-points): 6 s on 4 vCPUs (AMD EPYC).", "Our DFT code, HSE06 single point (8 atoms, 5×5×5 k-mesh): 29 s on 16 vCPUs (AMD EPYC).", "Our DFT code, r²SCAN single point with band energies (8 atoms, 147 k-points, bands at 4 k-points): 5 s on 4 vCPUs (AMD EPYC).", "Our DFT code, r²SCAN DFPT Γ-point phonons, permittivity and Born charges with their ground state (8 atoms, 147 k-points, 147-point k-mesh for the density and further k-points of its own for the field's response): 31 s on 16 vCPUs (AMD EPYC).", "pydefect, finite-size charge corrections, 15 runs: 2 to 3 s each on 4 vCPUs, summing to 32 s.", "Its runs, timed or not, include those on the perfect crystal, and any on an element, but not those behind its hull of competing phases."]}}